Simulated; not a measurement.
{"formula": "SrCaSi", "space_group": "Pnma", "property": "surface energy and band edges", "of": {"face": "(0 0 1)", "termination": "Sr, with Si at 0.68 Å beneath it as cut"}, "method": {"name": "r²SCAN on a slab, with HSE06 for the band edges that are marked so", "program": "dft", "known_error": "In our tests on ten faces, ionisation energies were on average 0.4 eV off in HSE06 and 0.8 in r²SCAN, and up to 1.1 and 1.7 too low (MgO), and seven faces' affinities 0.3 and 0.4 eV off on average, and up to 0.9 and 1.2; the surface energy is untested."}, "notes": ["The band edges are the crystal's own, and leave out the face's states in the gap.", "The cut breaks 15.0 Sr–Ca (3.60 to 3.73 Å), 10.0 Sr–Si (3.58 Å) and 5.0 Ca–Si (3.08 Å) bonds per nm², for the two new faces together.", "The Sr–Ca pairs were taken for bonds by their distances alone. Here those atoms are at most weakly bonded to each other, so those pairs are better read as contacts.", "The slab is bare and stoichiometric. A learned potential (PET-OMat) chose its cut and starting positions, from which r²SCAN relaxed it, with its middle held. A reconstruction may have been missed."], "values": {"surface_energy_J_per_m2": 0.7, "ionisation_energy_eV": 2.49, "electron_affinity_eV": 1.8, "ionisation_energy_hse06_eV": 2.57, "electron_affinity_hse06_eV": 1.71, "gap_at_face_eV": 0.48, "empty_surface_states_below_conduction_bottom_eV": 0.21, "tensile_surface_stress_averaged_over_directions_N_per_m": 0.1, "outer_atoms_move_out_from_slab_middle_A": {"Sr": -0.06}}, "structure": {"cell": {"a": 8.098, "b": 4.933, "c": 9.097}, "sites": [["Sr", "4c", 0.0222, 0.25, 0.1794], ["Ca", "4c", 0.1475, 0.25, 0.5744], ["Si", "4c", 0.2681, 0.25, 0.895]], "relaxed_in": "r²SCAN", "starting_structure": "a measured one from the Crystallography Open Database", "slab": {"atoms": 36, "thickness_A": 27.3, "surface_cell": {"a": 4.93, "b": 8.1, "gamma": 90.0}}}, "ground_state": {"method": "r²SCAN", "program": "dft", "energy_above_hull_meV_per_atom": 0, "magnetic_order": "none"}, "notes_on_the_results": {"notes": ["The remaining notes are on the crystal's structure and ground state.", "At its size, the gap in r²SCAN is typically 20 to 40% too narrow, by our tests, and can be under half the real one."]}, "run_times": {"this_property": ["The learned potential PET-OMat, first guess at the structure, which DFT may not use (12 atoms): 8 s on 4 vCPUs (AMD EPYC).", "The learned potential PET-OMat, screening and relaxations of candidate slabs, 3 runs (at most 128 atoms): from 27 s (1 face) to 3.5 min (13 faces) on 16 vCPUs, summing to 4.8 min.", "r²SCAN relaxation in a fixed cell, 6 runs (cell with vacuum): from 16 s (24 atoms, 15 k-points, 6 steps) to 35 s (36 atoms, 15 k-points, 4 steps) on 16 vCPUs (AMD EPYC), summing to 2.3 min.", "r²SCAN single point, 7 runs: from 11 s (12 atoms, 120 k-points) to 50 s (24 atoms, 24 k-points, cell with vacuum) on 4 vCPUs (AMD EPYC), summing to 2.9 min.", "r²SCAN single point, 5 runs (cell with vacuum): from 12 s (24 atoms, 18 k-points) to 40 s (36 atoms, 24 k-points) on 16 vCPUs (AMD EPYC), summing to 2.0 min.", "r²SCAN single point with band energies, 3 runs (36 atoms, cell with vacuum): from 42 s (24 k-points, bands at 18 k-points) to 86 s (24 k-points, bands at 22 k-points) on 16 vCPUs (AMD EPYC), summing to 2.8 min.", "r²SCAN single point with band energies, 2 runs (12 atoms, 54 k-points, bands at 1 k-point): 8 to 9 s each on 4 vCPUs (AMD EPYC).", "HSE06 single point with band energies (12 atoms, 54 k-points, bands at 3 k-points): 30 s on 16 vCPUs (AMD EPYC).", "HSE06 single point, 3 runs (24 atoms, 8 k-points, cell with vacuum): 5.3 to 8.0 min each on 16 vCPUs (AMD EPYC), summing to 19 min.", "Together these used 8.6 vCPU-hours.", "These runs were for 3 cuts of its faces together."]}}